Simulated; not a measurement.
{"formula": "Y2PtGeSi", "space_group": "C2/m", "property": "a calculation that gave no result", "of": {"calculation": "magnetocrystalline anisotropy", "settings": {"functional": "r2SCAN", "self-consistent": false}}, "method": {"name": "magnetocrystalline anisotropy, for the crystal as relaxed in r²SCAN", "program": "dft"}, "caution": "The crystal's structure or ground state is in some doubt; see the notes after the results.", "structure": {"cell": {"a": 10.414, "b": 4.281, "c": 10.345, "beta": 118.06}, "sites": [["Y", "4i", 0.0125, 0, 0.3297], ["Y", "4i", 0.1894, 0, 0.1112], ["Pt", "4i", 0.264, 0, 0.6523], ["Ge", "4i", 0.4795, 0, 0.1155], ["Si", "4i", 0.3608, 0, 0.4424]], "relaxed_in": "r²SCAN", "starting_structure": "a calculated one from the Open Quantum Materials Database"}, "ground_state": {"method": "r²SCAN", "program": "dft", "energy_above_hull_meV_per_atom": 25, "magnetic_order": "ferromagnetic"}, "notes_on_the_results": {"notes": ["The anisotropy is not settled, since the spins' response to spin–orbit coupling could not be solved.", "The remaining notes are on the crystal's structure and ground state.", "DFT often gives a metal weak moments that the real one lacks, so this one's may not be real."]}, "run_times": {"this_calculation": ["r²SCAN single point with force-theorem magnetic anisotropy, stopped by an error (10 atoms, 240 k-points, spin-polarised): 61 s on 16 vCPUs (AMD EPYC)."]}}